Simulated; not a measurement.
{"material": "amorphous SiO₂/largely crystalline HfO₂ with an oxide layer of 75% Nb and 25% Ac", "family": "dipole layers between amorphous silica and largely crystalline hafnia", "design": {"dopant": "Ac", "codopant": "Nb", "share": 75}, "added_cations_1e14_per_cm2": {"Ac": 1.81, "Nb": 5.44}, "method": "Learned potentials made this structure. NEP89 quenched the two films, and PET-MAD relaxed them, and then, with every mass set to 25 u, melted the middle of the stack at 5000 K, held it at 3200 K for 4.5 ps, cooled it to 1400 K in 9 ps and then to 100 K, and relaxed it. r²SCAN at 500 eV (PAW, Γ point, dipole correction) then relaxed it for up to 12 steps, towards 0.12 eV/Å. Atoms tagged 0 stayed where the potentials put them, and those tagged 2 moved as one body. The undoped stacks' and crystalline oxides' values were calculated beforehand in the DFT code, with the same PAW files. A threshold shift is the vacuum step of a blank, which is the same stack with a layer of HfO₂, less this stack's.", "check_against_measurements": "This method missed its check: for six elements, differences between mean shifts were 0.32 V off, where 0.25 was allowed and predicting no change gives 0.44. That supports a large change's direction, and not its size. The other quantities are unchecked. No measured shift was compared for Ac. No measured shift was compared for Nb.", "limits": "There is no silicon channel, gate metal or fixed charge, and the layer was put at the interface by hand. The potentials have no explicit long-range electrostatics. PET-MAD's energies favour large dipoles more than r²SCAN's do, so it probably exaggerates differences between layers. The slab's free faces can set its gap. The melt's height is fixed by an assumed volume for each oxide, which the added thickness mostly repeats.", "note": "This is one small glass. Its step scatters from glass to glass by 0.6 to 1.2 V, depending on the layer, so only the mean of many is a prediction. A state's shares are as the DFT code divides it among the atoms, and another division would give other shares.", "zero_of_the_shifts": "The blank only adds HfO₂ to HfO₂, which should shift nothing, yet its vacuum step lies 0.26 ± 0.05 V from that of the stack with no layer, for an unknown cause. So the zero of these shifts is unsure by about that much, and those from the blank were mostly more negative than the measured ones. This layer's mean shift is negative from the blank and positive from the stack with no layer, so the calculation doesn't show which way it moves a threshold.", "threshold_shift_of_all_cells_V": {"mean": -0.181, "standard_error": 0.074, "cells": 128, "mean_from_the_stack_with_no_layer": 0.084}, "r2SCAN": {"vacuum_step_hafnia_less_silica_eV": -1.705, "slab_gap_eV": 3.312, "highest_filled_state_shares": {"O": 0.94, "Si": 0.04, "Hf": 0.0, "Nb": 0.0, "Ac": 0.03}, "lowest_empty_state_shares": {"O": 0.32, "Si": 0.0, "Hf": 0.04, "Nb": 0.64, "Ac": 0.0}, "threshold_shift_V": 0.34, "largest_force_left_eV_per_angstrom": 0.254, "dopants": {"Ac": {"effective_coordination_number": 5.39, "oxygen_bond_angstrom": 2.531, "share_of_its_oxygens_on_Si": 0.5, "share_of_its_oxygens_on_Hf": 0.33}, "Nb": {"effective_coordination_number": 4.89, "oxygen_bond_angstrom": 1.948, "share_of_its_oxygens_on_Si": 0.18, "share_of_its_oxygens_on_Hf": 0.57}}, "Si_O_Si_bridges": 44, "oxygens_on_one_Si": 8, "O_O_bonds": 0}, "structure_from_the_learned_potentials": {"cell_angstrom": [10.5, 10.5, 30.0], "elements": "O O O O O Si Si O Si Si Si Si O O O O O O Si O O O Si O Si Si O Si Si O O O O O O Si O O O O Si O O O O Si Si Si O O O Si Si Si O O O O O O O Si O O O Si O O Si Si O O Hf O O O Hf Hf O O O O Hf O O Hf O O Hf O Hf O O O Hf O O O O O Hf Hf O O O O O O O Hf O O O O O O O Hf Hf Hf Hf O O O O O Hf O O Hf Hf O O Hf Hf O O Hf Hf O Hf Hf O O O Nb O Nb O O Ac O O Nb Nb O O Ac O Nb Nb O O O O O O O O O", "tags": "00011101110100101100001110110011101000110001010010101100001001111000111112211211212111211122221112222112222221121112112221112222221211211211122111111111111111111111111111", "positions_angstrom": [[0.65, 7.372, 8.697], [7.923, 1.244, 8.926], [8.606, 9.774, 5.913], [2.959, 3.008, 9.886], [2.78, 0.562, 11.093], [7.991, 6.651, 10.056], [7.054, 9.508, 6.356], [6.938, 6.665, 11.316], [8.143, 2.796, 9.256], [7.239, 6.394, 12.908], [3.577, 5.791, 7.288], [6.607, 8.802, 14.956], [9.646, 9.429, 8.221], [1.666, 3.479, 5.361], [8.957, 7.941, 10.202], [0.365, 2.667, 7.459], [10.025, 4.012, 12.332], [10.308, 4.622, 17.611], [6.63, 6.561, 7.091], [2.725, 1.775, 6.983], [2.504, 6.864, 6.689], [7.392, 6.573, 8.536], [3.224, 2.101, 11.224], [0.263, 1.025, 11.393], [7.02, 1.215, 13.912], [6.426, 0.661, 8.663], [5.745, 0.636, 10.116], [10.006, 4.284, 10.744], [10.016, 9.482, 6.653], [9.395, 3.806, 5.588], [9.531, 2.926, 10.029], [8.908, 5.352, 10.266], [7.164, 1.397, 12.294], [0.58, 0.2, 6.47], [4.75, 2.31, 11.728], [1.262, 1.297, 7.472], [8.175, 3.65, 7.901], [7.003, 2.709, 5.662], [6.863, 3.088, 10.269], [6.709, 7.652, 13.807], [0.353, 3.848, 6.312], [1.536, 0.612, 8.901], [5.041, 6.431, 7.38], [5.41, 8.652, 15.991], [3.737, 4.37, 6.542], [5.593, 4.046, 14.319], [5.783, 1.675, 5.971], [3.136, 2.977, 5.977], [8.439, 1.164, 14.618], [4.432, 2.27, 5.244], [10.203, 1.485, 21.094], [7.929, 3.869, 6.315], [2.528, 4.589, 10.004], [1.27, 0.241, 10.466], [6.676, 9.743, 7.929], [6.801, 7.912, 6.186], [5.627, 1.62, 7.606], [6.175, 0.134, 5.529], [6.599, 4.974, 13.424], [0.434, 5.36, 6.929], [0.163, 8.031, 6.236], [10.251, 8.502, 9.415], [0.783, 9.195, 10.441], [6.007, 2.437, 14.39], [6.644, 4.29, 20.722], [0.928, 6.899, 7.142], [2.892, 5.455, 8.719], [7.207, 5.324, 6.204], [6.167, 1.872, 11.108], [2.847, 4.388, 12.78], [3.246, 5.111, 11.375], [2.366, 2.839, 12.424], [10.166, 2.881, 18.786], [1.493, 0.292, 22.743], [10.237, 8.397, 24.753], [6.727, 6.738, 21.111], [10.386, 7.99, 19.385], [3.24, 1.708, 23.226], [8.074, 8.992, 15.734], [6.767, 9.637, 20.563], [6.741, 0.339, 24.698], [10.09, 9.38, 20.859], [10.238, 6.957, 23.23], [6.66, 6.286, 17.389], [10.366, 9.96, 16.279], [8.37, 5.608, 20.722], [4.988, 8.072, 22.939], [8.996, 9.589, 18.588], [1.289, 0.28, 20.636], [0.896, 1.12, 18.834], [4.989, 9.545, 24.328], [8.5, 5.543, 22.744], [3.239, 0.339, 24.699], [8.486, 8.069, 22.942], [3.382, 3.104, 18.983], [3.176, 1.194, 20.881], [7.684, 3.787, 17.821], [6.735, 8.398, 24.756], [4.989, 2.823, 22.936], [6.741, 5.588, 24.698], [4.989, 4.294, 24.327], [1.76, 5.362, 20.707], [3.496, 4.249, 20.726], [10.242, 5.588, 24.703], [3.239, 5.59, 24.701], [3.24, 8.399, 24.754], [8.5, 0.292, 22.744], [1.492, 5.542, 22.744], [10.241, 0.337, 24.701], [1.371, 5.885, 17.099], [8.804, 6.311, 15.699], [8.49, 2.82, 22.941], [3.233, 6.727, 21.168], [8.96, 3.833, 20.083], [5.257, 1.86, 19.08], [1.489, 8.07, 22.943], [2.537, 9.68, 16.976], [3.176, 8.285, 18.456], [3.238, 6.959, 23.228], [6.737, 6.959, 23.23], [1.49, 9.544, 24.329], [8.386, 1.54, 18.988], [4.579, 6.876, 18.973], [1.378, 3.627, 19.632], [4.994, 0.296, 22.743], [10.241, 3.147, 24.75], [8.49, 9.543, 24.328], [6.738, 3.149, 24.752], [1.492, 2.82, 22.939], [1.492, 4.293, 24.328], [8.473, 0.112, 20.562], [3.242, 3.148, 24.753], [2.955, 1.784, 17.518], [4.992, 5.702, 20.573], [6.738, 1.71, 23.228], [10.285, 6.53, 21.026], [3.147, 6.969, 16.829], [8.493, 4.294, 24.328], [5.174, 0.296, 20.503], [6.827, 1.645, 21.032], [4.694, 5.677, 17.241], [10.241, 1.707, 23.227], [4.99, 5.544, 22.742], [2.919, 4.528, 17.57], [5.477, 4.517, 15.833], [8.311, 5.569, 17.338], [1.607, 5.09, 13.468], [1.402, 0.684, 16.875], [6.959, 0.736, 16.966], [6.237, 10.301, 14.26], [0.01, 1.742, 13.537], [0.277, 7.689, 17.367], [1.763, 1.31, 15.216], [9.928, 8.149, 15.527], [8.699, 0.314, 17.124], [0.685, 6.481, 15.26], [1.573, 6.554, 19.078], [4.72, 0.408, 16.471], [10.415, 8.7, 13.965], [10.231, 5.282, 13.962], [6.86, 2.98, 19.398], [4.426, 9.754, 18.943], [5.163, 4.304, 18.779], [9.879, 3.845, 14.903], [0.944, 4.731, 10.212], [8.807, 6.574, 18.931], [4.112, 4.269, 13.731], [9.969, 1.79, 16.964], [1.702, 9.047, 19.604], [8.853, 6.293, 13.073]]}, "structure_after_r2SCAN": {"cell_angstrom": [10.5, 10.5, 30.0], "elements": "O O O O O Si Si O Si Si Si Si O O O O O O Si O O O Si O Si Si O Si Si O O O O O O Si O O O O Si O O O O Si Si Si O O O Si Si Si O O O O O O O Si O O O Si O O Si Si O O Hf O O O Hf Hf O O O O Hf O O Hf O O Hf O Hf O O O Hf O O O O O Hf Hf O O O O O O O Hf O O O O O O O Hf Hf Hf Hf O O O O O Hf O O Hf Hf O O Hf Hf O O Hf Hf O Hf Hf O O O Nb O Nb O O Ac O O Nb Nb O O Ac O Nb Nb O O O O O O O O O", "tags": "00011101110100101100001110110011101000110001010010101100001001111000111112211211212111211122221112222112222221121112112221112222221211211211122111111111111111111111111111", "positions_angstrom": [[0.65, 7.372, 8.697], [7.923, 1.244, 8.926], [8.606, 9.774, 5.913], [2.813, 3.108, 9.974], [2.706, 0.664, 11.164], [7.93, 6.778, 10.055], [7.054, 9.508, 6.356], [6.852, 7.005, 11.264], [8.07, 2.811, 9.263], [7.204, 6.868, 12.86], [3.577, 5.791, 7.288], [6.443, 9.231, 14.916], [9.646, 9.429, 8.221], [1.666, 3.479, 5.361], [8.987, 7.983, 10.193], [0.365, 2.667, 7.459], [10.132, 4.318, 12.298], [10.128, 5.442, 17.512], [6.63, 6.561, 7.091], [2.725, 1.775, 6.983], [2.504, 6.864, 6.689], [7.392, 6.573, 8.536], [3.107, 2.216, 11.304], [0.196, 1.109, 11.322], [6.81, 1.689, 14.03], [6.426, 0.661, 8.663], [5.778, 0.654, 10.151], [9.898, 4.409, 10.707], [10.016, 9.482, 6.653], [9.395, 3.806, 5.588], [9.364, 2.996, 10.171], [8.716, 5.422, 10.37], [7.055, 1.696, 12.41], [0.58, 0.2, 6.47], [4.656, 2.366, 11.73], [1.262, 1.297, 7.472], [8.175, 3.65, 7.901], [7.003, 2.709, 5.662], [6.732, 3.115, 10.186], [6.67, 8.194, 13.675], [0.353, 3.848, 6.312], [1.536, 0.612, 8.901], [5.041, 6.431, 7.38], [5.255, 8.801, 15.904], [3.737, 4.37, 6.542], [5.507, 4.618, 14.293], [5.783, 1.675, 5.971], [3.136, 2.977, 5.977], [8.215, 1.653, 14.793], [4.432, 2.27, 5.244], [9.995, 2.42, 20.968], [7.929, 3.869, 6.315], [2.328, 4.673, 9.983], [1.243, 0.293, 10.471], [6.676, 9.743, 7.929], [6.801, 7.912, 6.186], [5.627, 1.62, 7.606], [6.175, 0.134, 5.529], [6.584, 5.464, 13.415], [0.434, 5.36, 6.929], [0.163, 8.031, 6.236], [10.28, 8.527, 9.414], [0.797, 9.232, 10.447], [5.911, 3.0, 14.476], [6.438, 5.192, 20.584], [0.928, 6.899, 7.142], [2.892, 5.455, 8.719], [7.207, 5.324, 6.204], [6.076, 1.95, 11.117], [2.681, 4.563, 12.851], [2.781, 5.304, 11.407], [2.293, 2.977, 12.522], [9.972, 3.699, 18.725], [1.275, 1.215, 22.634], [10.019, 9.32, 24.644], [6.522, 7.634, 21.0], [10.129, 8.887, 19.276], [3.022, 2.632, 23.117], [7.87, 9.572, 15.676], [6.532, 10.547, 20.479], [6.524, 1.262, 24.589], [9.82, 10.28, 20.761], [10.02, 7.88, 23.12], [6.551, 7.024, 17.537], [10.133, 10.761, 16.152], [8.157, 6.507, 20.608], [4.771, 8.995, 22.83], [8.797, 10.419, 18.455], [1.074, 1.149, 20.558], [0.75, 1.988, 18.777], [4.772, 10.468, 24.219], [8.283, 6.466, 22.635], [3.022, 1.262, 24.59], [8.268, 8.992, 22.833], [3.207, 4.051, 18.722], [2.964, 2.036, 20.856], [7.472, 4.514, 17.626], [6.518, 9.321, 24.647], [4.771, 3.746, 22.827], [6.523, 6.511, 24.589], [4.772, 5.218, 24.218], [1.563, 6.245, 20.59], [3.306, 5.154, 20.542], [10.024, 6.511, 24.594], [3.022, 6.513, 24.592], [3.022, 9.322, 24.645], [8.283, 1.215, 22.635], [1.274, 6.465, 22.635], [10.024, 1.26, 24.592], [1.213, 6.71, 16.939], [8.53, 7.082, 15.658], [8.272, 3.744, 22.832], [3.023, 7.641, 21.026], [8.712, 4.741, 19.898], [5.033, 2.722, 18.949], [1.271, 8.993, 22.834], [2.236, 10.469, 17.069], [2.886, 9.044, 18.508], [3.02, 7.883, 23.119], [6.519, 7.882, 23.12], [1.272, 10.468, 24.22], [8.157, 2.38, 18.857], [4.383, 7.713, 18.831], [1.198, 4.532, 19.472], [4.776, 1.219, 22.634], [10.024, 4.071, 24.642], [8.272, 10.466, 24.219], [6.52, 4.072, 24.643], [1.275, 3.743, 22.83], [1.274, 5.217, 24.219], [8.221, 1.012, 20.453], [3.024, 4.071, 24.644], [2.774, 2.619, 17.38], [4.809, 6.569, 20.416], [6.521, 2.634, 23.119], [10.075, 7.45, 20.949], [2.879, 7.921, 16.76], [8.275, 5.217, 24.219], [4.928, 1.207, 20.401], [6.598, 2.56, 20.924], [4.627, 6.759, 16.976], [10.023, 2.63, 23.118], [4.773, 6.468, 22.633], [2.804, 5.46, 17.332], [5.265, 5.364, 15.677], [8.191, 6.312, 17.271], [1.589, 5.198, 13.817], [1.156, 1.488, 16.815], [6.675, 1.365, 16.962], [5.968, 10.783, 14.373], [-0.164, 1.87, 13.459], [0.078, 8.5, 17.204], [1.644, 1.95, 15.133], [9.727, 8.86, 15.413], [8.466, 1.145, 16.994], [0.43, 7.143, 15.076], [1.347, 7.405, 18.951], [4.433, 1.013, 16.474], [10.221, 9.562, 13.884], [10.174, 5.671, 13.858], [6.617, 3.878, 19.231], [4.167, 10.555, 18.925], [5.005, 5.171, 18.593], [9.473, 4.472, 14.869], [0.733, 4.765, 9.914], [8.688, 7.415, 18.84], [4.116, 4.601, 13.508], [9.814, 2.596, 16.908], [1.444, 9.872, 19.639], [8.826, 6.757, 13.0]]}, "run_times": ["melt and quench of 2 cells with the learned potential PET-MAD, 64 runs (170 atoms): 3,037 to 6,193 s each on 4 vCPUs (AMD EPYC, Intel Xeon).", "r²SCAN relaxation, 128 runs (170 atoms): 350 to 2,711 s each on 16 vCPUs (AMD EPYC, Intel Xeon).", "HSE06 single point, 4 runs (170 atoms): 1,071 to 3,193 s each on 16 vCPUs (AMD EPYC, Intel Xeon)."]}